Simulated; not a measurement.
{"series": "added I (1/4 for each (1×1) cell), on bare fcc (110) faces of the class: metal", "what_changes": "the material, and with it the slab's cell and thickness", "about": "These values are gathered from the members' own records, and the series may have further members that aren't given here. A pair of members is compared in the methods that have both. The methods disagree on it if two put it in opposite orders, each by more than any stated margin, and it's otherwise too close to tell if one is within that margin. Signs are counted likewise. A percentage is null where the mean size is within the margin. Agreement between methods doesn't show that they're right.", "quantities": [{"quantity": "the mean energy of 1/2 I₂(g) → I(surface), in eV", "methods_and_checks": ["r²SCAN+rVV10, on the lowest structures that a search on learned potentials and DFT's relaxations found. A mean or a change counts from the starting surface. RPBE and rev-vdW-DF2 are single points on the r²SCAN+rVV10 structures and lattice, and of those only rev-vdW-DF2 has dispersion. The cell keeps the untreated lattice, so a modified layer can be strained. Energies have no zero-point, thermal or spin–orbit terms, and none is a barrier. Against measurements, r²SCAN+rVV10 overbound atoms on metals by a mean 12% of their bonds (28% for halogens), where RPBE erred by 5%, and its shifts of levels were off by 38%. Both missed our marks."], "members": [{"member": "bare Al(110), at 2.2 per nm²", "note": "The added atoms lie on the surface, and break none of its back bonds.", "r²SCAN+rVV10": -1.77, "RPBE": -1.3, "rev-vdW-DF2": -1.61}, {"member": "bare Cu(110), at 2.8 per nm²", "note": "The added atoms lie on the surface, and break none of its back bonds.", "r²SCAN+rVV10": -2.31, "RPBE": -1.44, "rev-vdW-DF2": -1.97}], "agreement": {"margin": 0.03, "all methods": {"on_each_member's_sign": {"agree": 2, "disagree": 0}, "on_each_pair's_order": {"agree": 1, "disagree": 0}}, "RPBE against r²SCAN+rVV10": {"on_each_member's_sign": {"agree": 2, "disagree": 0}, "on_each_pair's_order": {"agree": 1, "disagree": 0}, "mean_difference": 0.67, "mean_absolute_difference_as_percent_of_the_mean_size": 32.8, "mean_absolute_difference_in_changes_between_members_as_percent_of_their_mean_size": 74.1}, "rev-vdW-DF2 against r²SCAN+rVV10": {"on_each_member's_sign": {"agree": 2, "disagree": 0}, "on_each_pair's_order": {"agree": 1, "disagree": 0}, "mean_difference": 0.25, "mean_absolute_difference_as_percent_of_the_mean_size": 12.3, "mean_absolute_difference_in_changes_between_members_as_percent_of_their_mean_size": 33.3}}}, {"quantity": "the change of the work function, in eV", "methods_and_checks": ["r²SCAN+rVV10, on the lowest structures that a search on learned potentials and DFT's relaxations found. A mean or a change counts from the starting surface. RPBE and rev-vdW-DF2 are single points on the r²SCAN+rVV10 structures and lattice, and of those only rev-vdW-DF2 has dispersion. The cell keeps the untreated lattice, so a modified layer can be strained. Energies have no zero-point, thermal or spin–orbit terms, and none is a barrier. Against measurements, r²SCAN+rVV10 overbound atoms on metals by a mean 12% of their bonds (28% for halogens), where RPBE erred by 5%, and its shifts of levels were off by 38%. Both missed our marks."], "members": [{"member": "bare Al(110), at 2.2 per nm²", "r²SCAN+rVV10": 0.16, "RPBE": 0.18, "rev-vdW-DF2": 0.2}, {"member": "bare Cu(110), at 2.8 per nm²", "r²SCAN+rVV10": -0.07, "RPBE": -0.05, "rev-vdW-DF2": -0.13}], "agreement": {"margin": 0.03, "all methods": {"on_each_member's_sign": {"agree": 2, "disagree": 0}, "on_each_pair's_order": {"agree": 1, "disagree": 0}}, "RPBE against r²SCAN+rVV10": {"on_each_member's_sign": {"agree": 2, "disagree": 0}, "on_each_pair's_order": {"agree": 1, "disagree": 0}, "mean_difference": 0.02, "mean_absolute_difference_as_percent_of_the_mean_size": 17.4, "mean_absolute_difference_in_changes_between_members_as_percent_of_their_mean_size": 0.0}, "rev-vdW-DF2 against r²SCAN+rVV10": {"on_each_member's_sign": {"agree": 2, "disagree": 0}, "on_each_pair's_order": {"agree": 1, "disagree": 0}, "mean_difference": -0.01, "mean_absolute_difference_as_percent_of_the_mean_size": 43.5, "mean_absolute_difference_in_changes_between_members_as_percent_of_their_mean_size": 43.5}}}]}